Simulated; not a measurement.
{"formula": "MgCdSe2", "space_group": "Pmc2_1", "property": "piezoelectric response", "method": {"name": "r²SCAN+rVV10, from the Berry phases and stresses of strained cells, the Born charges and the vibrations at Γ, at 0 K, with the response to a field in r²SCAN", "program": "dft", "known_error": "In our tests of r²SCAN on three crystals like wurtzite, d₃₃ was 2 to 20% from the measured one, and a soft crystal's coefficients, or those whose electrons' and atoms' parts largely cancel, can be much further off."}, "notes": ["The coefficients are the independent ones of one domain, in Voigt's notation, with x along a and y in the plane of a and b. e is for a held strain, and d for a free crystal. Both change sign in the inverted crystal.", "The remaining notes are on the crystal's structure and ground state.", "The gap in r²SCAN+rVV10 is typically 20 to 30% too narrow, by our tests."], "structure": {"cell": {"a": 4.265, "b": 7.364, "c": 6.928}, "sites": [["Mg", "2a", 0, 0.1665, 0], ["Cd", "2b", 0.5, 0.3317, 0.4983], ["Se", "2a", 0, 0.1594, 0.6297], ["Se", "2b", 0.5, 0.3269, 0.1157]], "relaxed_in": "r²SCAN+rVV10", "starting_structure": "a calculated one from the Alexandria database"}, "values": {"largest_longitudinal_e_C_per_m2": 0.37, "largest_longitudinal_d_pC_per_N": 8.7, "largest_shear_d_pC_per_N": 13.1, "size_of_hydrostatic_d_pC_per_N": 0.3, "largest_longitudinal_g_mV_m_per_N": 112, "largest_thickness_coupling_k2_percent": 2.2, "largest_shear_thickness_coupling_k2_percent": 4.4, "largest_clamped_film_e31f_C_per_m2": 0.38, "largest_harvesting_figure_GPa": 1.9, "e_C_per_m2": {"e15": 0.16, "e24": 0.16, "e31": 0.2, "e32": 0.19, "e33": -0.37}, "d_pC_per_N": {"d15": 12.1, "d24": 12.1, "d31": 4.6, "d32": 4.4, "d33": -8.7}, "elastic_constants_GPa": {"C11": 74.1, "C12": 44.6, "C13": 38.2, "C22": 72.7, "C23": 37.9, "C33": 81.7, "C44": 13.4, "C55": 13.4, "C66": 14.5}}, "ground_state": {"method": "r²SCAN+rVV10", "program": "dft", "energy_above_hull_meV_per_atom": 12, "magnetic_order": "none"}, "notes_on_the_results": {"notes": ["The longitudinal e is largest in size along c, at −0.37 C/m². Of that, +0.56 comes from the electrons with the atoms held, and −0.93 from the atoms' shifts.", "A plate's most nearly longitudinal thickness vibration has a coupling k² of up to 2.2%, with the plate's normal along c. Along it, the static permittivity with the cell held is 8.3, and the stiffness against stretching is 82 GPa. A shear thickness vibration's k² is up to 4.4%, with the normal along (x, y, z) = (0.53, 0.00, 0.85). Its motion is along (x, y, z) = (0.89, 0.00, −0.45), with an e of 0.25 C/m² in size and a stiffness at zero field of 18.2 GPa. The static permittivity along that normal is 8.2.", "In a film that its substrate holds in the plane, the transverse coefficient e₃₁,f, which is the charge on its faces for a stretch in the plane, is up to 0.38 C/m² in size, with the film's normal along c. With that normal, e₃₁,f is +0.38 C/m² for a stretch along (x, y, z) = (1.00, 0.00, 0.00), against +0.37 for one across that. Of the +0.38, −0.54 comes from the electrons with the atoms held, and +0.92 from the atoms' shifts. The harvesting figure e₃₁,f²/ε is up to 1.9 GPa, with the normal along c, where the film's relative permittivity is 8.5.", "In size, the largest longitudinal d is 8.7 pC/N, along c. The largest voltage coefficient g of a plate with electrodes on its faces, which is d over the free crystal's permittivity, both along its normal, is 112 mV m/N, along c. The largest shear coefficient of any cut is 13.1 pC/N in size, with the field along (x, y, z) = (0.50, 0.00, 0.86), and the shear in a plane that contains the field. The hydrostatic coefficient, which is the polarisation that an equal pressure on all sides gives, is 0.3 pC/N in size. For a field along the polar axis, in whichever sense gives the larger result, the least of the three principal strain coefficients is −4.6 pC/N."]}, "run_times": {"this_property": ["r²SCAN+rVV10 finite-difference Γ-point phonons with their ground state (8 atoms, 72 k-points): 50 s on 16 vCPUs (AMD EPYC).", "r²SCAN DFPT permittivity and Born charges with their ground state (8 atoms, 72 k-points, 200-point k-mesh for the density and further k-points of its own for the field's response): 36 s on 16 vCPUs (AMD EPYC).", "r²SCAN+rVV10 single point with Berry-phase polarisation, 7 runs (8 atoms, 96 k-points): 22 to 28 s each on 4 vCPUs (AMD EPYC), summing to 2.9 min.", "Together these used 35 vCPU-minutes."]}}